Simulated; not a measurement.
{"formula": "Mg3Zn3In8", "space_group": "Immm", "property": "electric field gradients and quadrupole couplings", "method": {"name": "r²SCAN", "program": "dft", "known_error": "In our tests on 74 crystals, 83 quadrupole couplings of various elements lay typically 10% from the measured ones, and within 25% four times in five, though small ones can be far off."}, "notes": ["The gradients are for atoms at rest. Vzz is the tensor's principal value of largest size. A coupling is the size of eQVzz/h, for the isotope's tabulated quadrupole moment Q (Stone, IAEA, INDC(NDS)-0833, 2021). A site's number counts its element's sites in the structure's order.", "Spin–orbit coupling is left out, which can move the gradients at and beside In. In our tests it moved some heavy elements' by next to nothing, and Bi's in Bi₂Se₃ by over half."], "caution": "Some of these results are doubtful; see the notes after them.", "values": {"sites": {"Mg1": {"Vzz_1e21_V_per_m2": 0.75, "asymmetry": 0.04, "isotope": "25Mg", "quadrupole_coupling_size_MHz": 3.63, "highest_NQR_line_MHz": 1.09}, "Mg2": {"Vzz_1e21_V_per_m2": -0.55, "asymmetry": 0.11, "isotope": "25Mg", "quadrupole_coupling_size_MHz": 2.67, "highest_NQR_line_MHz": 0.798}, "Zn1": {"Vzz_1e21_V_per_m2": 3.19, "asymmetry": 0.88, "isotope": "67Zn", "quadrupole_coupling_size_MHz": 9.42, "highest_NQR_line_MHz": 2.54}, "Zn2": {"Vzz_1e21_V_per_m2": -2.8, "asymmetry": 0.7, "isotope": "67Zn", "quadrupole_coupling_size_MHz": 8.25, "highest_NQR_line_MHz": 2.29}, "In1": {"Vzz_1e21_V_per_m2": 3.3, "asymmetry": 0.4, "Vzz_axis": "at 49° to its shortest bond (to Zn)", "isotope": "115In", "quadrupole_coupling_size_MHz": 61.5, "highest_NQR_line_MHz": 10.1}, "In2": {"Vzz_1e21_V_per_m2": 4.78, "asymmetry": 0.94, "Vzz_axis": "at 81° to its shortest bond (to In)", "isotope": "115In", "quadrupole_coupling_size_MHz": 89.2, "highest_NQR_line_MHz": 13.7}}}, "structure": {"cell": {"a": 4.288, "b": 12.154, "c": 12.227}, "sites": [["Mg", "2a", 0, 0, 0], ["Mg", "4i", 0, 0, 0.2858], ["Zn", "2d", 0.5, 0, 0.5], ["Zn", "4h", 0, 0.1192, 0.5], ["In", "8l", 0, 0.3078, 0.1383], ["In", "8l", 0, 0.3702, 0.3735]], "relaxed_in": "r²SCAN", "starting_structure": "a guess, made by putting other elements into a known structure and scaling its cell"}, "ground_state": {"method": "r²SCAN", "program": "dft", "energy_above_hull_meV_per_atom": 78, "magnetic_order": "none"}, "notes_on_the_results": {"notes": ["At In1, a coarser mesh of k-points changes the gradient by 9%.", "By Löwdin's projections, In1's p orbital along the axis of Vzz holds 0.73 electrons, and the two across it 0.83 each on average; In2's p orbital along the axis of Vzz holds 0.76 electrons, and the two across it 0.82 each on average. These counts move charge from anions to cations, so they compare only between sites with like neighbours, and to about 0.03 electron. In our tests an imbalance of under 0.2 electron followed the gradient poorly.", "At Mg1, Mg2, Zn1 and Zn2, a coarser mesh of k-points may change the gradient by up to a quarter, or by 0.04 × 10²¹ V/m² where it is small.", "Where the asymmetry is near 1, Vzz's sign and axis say little.", "The remaining notes are on the crystal's structure and ground state.", "The crystal's relaxation moved far from the starting structure."]}, "run_times": {"this_property": ["r²SCAN single point with electric field gradients, 2 runs (14 atoms): 12 s (288 k-points) and 22 s (640 k-points) on 16 vCPUs (AMD EPYC).", "r²SCAN single point (14 atoms, 288 k-points): 16 s on 16 vCPUs (AMD EPYC).", "Together these used 13 vCPU-minutes."]}}